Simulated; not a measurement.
{"formula": "Dy2O3", "space_group": "Ia-3", "property": "a dopant's or impurity's charge states, levels and formation energy", "of": {"defect": "Ge on Dy's site", "site": ["Dy", "8a", 0, 0, 0]}, "series": ["Guests on Dy's site in Dy2O3 (Ia-3)", "Ge on Dy's site in different crystals"], "results": {"r²SCAN": {"method": {"name": "r²SCAN supercell at one k-point, searched from several starting structures in PBEsol, corrected for its size, and set against HSE06's band edges, with the energies of the states that are stable or nearly so from a larger supercell of 160 atoms", "program": "VASP 6.6.1 for the supercells and the alignment of the band edges, and our DFT code for the host's permittivities, gap in HSE06 and competing phases, with our own scripts for the search, the relaxations and the size correction", "known_error": "As it's run here, 16 levels of single donors were 0.12 eV from measured ones on average, or 39% of their mean depth. It gave no value for 4 more, which may be the harder ones. The tests of the method as it's run here weren't blind: the calculation, and our rules for which values count, were refined after results on those cases had been seen, though nothing was fitted to them. With earlier builds and no larger supercell, a blind test missed our pass mark on 20 donors, whose depths were 0.15 eV from measured ones on average (75% of the mean depth). Formation energies were checked only for 8 interstitial 3d metals in Si, and were 0.43 eV (16%) from measured ones on average, and mostly too low.", "formation_energies": "They are VASP's, all lowered by 0.21 eV, which is our DFT code's difference from it on single points at a charge of +1, each with its own elements. That is because VASP's PAW files here are lighter. For these runs in our DFT code, VASP's structures were stretched evenly by 0.67% in length, to its own lattice for this crystal."}, "values": {"host_band_gap_in_HSE06_eV": 5.45, "stable_charges": [1, -1], "transition_levels": [{"charges": "+1/-1", "above_valence_band_eV": 3.59, "below_conduction_band_eV": 1.87}], "formation_energy_with_fermi_level_at_valence_band_top_eV": {"+1": -1.35, "0": 2.82, "-1": 5.82}, "formation_energy_with_fermi_level_in_mid_gap_eV": 1.38, "growth_for_these_energies": {"favours_the_defect": "most", "chemical_potentials_from_elements_at_0_K_eV": {"Ge": 0.0, "Dy": -4.83}, "in_equilibrium_with": ["elemental Ge", "solid Dy₄GeO₈ (structure by analogy)"]}}, "bader_charges": {"method": "Bader's partition of r²SCAN's density in our DFT code, on VASP's structures and spins, in units of e. They are usually much smaller than formal charges. For these runs in our DFT code, VASP's structures were stretched evenly by 0.67% in length, to its own lattice for this crystal.", "by_the_cell's_charge": {"+1": {"guest": 2.41, "atom_that_it_replaces": 2.17, "nearest_neighbours": [{"element": "O", "count": 6, "mean_charge": -1.38, "in_the_perfect_crystal": -1.44}]}, "−1": {"guest": 1.28, "atom_that_it_replaces": 2.17, "nearest_neighbours": [{"element": "O", "count": 3, "mean_charge": -1.4, "in_the_perfect_crystal": -1.44}]}}}, "second_code": {"method": "Our DFT code repeated the stable states in r²SCAN as single points on VASP's structures and spins, with its own PAW files and its own energies of the elements. It then searched each for a lower electronic state, with the spin free and the atoms held. The structures, the band edges, any change in a larger supercell and any hydrogen-like estimate are taken from the first calculation, so those aren't checked. For these runs in our DFT code, VASP's structures were stretched evenly by 0.67% in length, to its own lattice for this crystal.", "levels_above_valence_band": {"(+1/−1)": {"VASP_eV": 3.59, "dft_eV": 3.57, "difference_as_percent_of_the_gap": -0.3}}, "formation_energy_from_the_elements_in_mid_gap": {"VASP_eV": 6.42, "dft_eV": 6.21, "difference_as_percent": -3.3}, "search_by_charge": {"+1": "It found no state more than 0.05 eV lower.", "−1": "It found no state more than 0.05 eV lower."}}, "g0w0": {"method": "Our DFT code ran G₀W₀ from r²SCAN, without spin–orbit coupling, on the host's own cell, with a k-mesh of 2×2×2, and on the defect's closed shells, with the supercell's 80 sites and one k-point. A closed shell's quasiparticle gives the level with the atoms held, and our own code corrects that for the cell's size, taking its charge as a point. VASP's energy of the relaxation that follows is added where an electron leaves, and subtracted where one arrives. A level that takes several electrons at once is the mean of its steps. These levels weren't converged in the cell's size or checked against measurements, and a d or f level can depend strongly on the functional from which G₀W₀ starts.", "host's_gap_eV": 5.9, "levels": {"(+1/−1)": {"r²SCAN's_level_as_percent_of_HSE06's_gap": 66, "G₀W₀'s_level_above_its_valence_band_eV": 3.78, "as_percent_of_its_gap": 64, "steps": [{"from_charge": 1, "to_charge": 0, "G₀W₀'s_level_with_the_atoms_held_eV": 5.35, "r²SCAN's_relaxation_energy_eV": 0.89, "change_in_a_larger_supercell_eV": 0.03}, {"from_charge": -1, "to_charge": 0, "G₀W₀'s_level_with_the_atoms_held_eV": 1.85, "r²SCAN's_relaxation_energy_eV": 1.26, "further_fall_to_the_orientation_as_found_eV": -0.05, "note": "That relaxation is to the final state as relaxed again from its copy nearest the initial structure. The further fall is probably an artefact of this supercell and its k-point. It enters the level as a relaxation does, since the larger supercell's change counts from the orientation as found.", "change_in_a_larger_supercell_eV": -0.01}]}}}}, "HSE06": {"method": {"name": "HSE06 supercell at one k-point, with the atoms relaxed from where r²SCAN left them after a search in PBEsol, and also from where the other hybrid did, and corrected for its size, with r²SCAN's changes of energy in a larger supercell of 160 atoms", "program": "Our DFT code, after the semilocal runs in VASP 6.6.1, with our own scripts for the search, the relaxations and the size correction", "known_error": "As it's run here, 19 levels of single donors were 0.10 eV from measured ones on average, or 32% of their mean depth. It gave no value for 1 more, which may be the harder ones. The tests of the method as it's run here weren't blind: the calculation, and our rules for which values count, were refined after results on those cases had been seen, though nothing was fitted to them. With an earlier build of VASP, no larger supercell and the atoms held, a blind test missed our pass mark on 20 donors, whose depths were 0.13 eV from measured ones on average (59% of the mean depth)."}, "values": {"host_band_gap_eV": 5.46, "stable_charges": [1, -1], "transition_levels": [{"charges": "+1/-1", "above_valence_band_eV": 3.78, "below_conduction_band_eV": 1.68}]}}, "DD-RSH-CAM": {"method": {"name": "DD-RSH-CAM supercell at one k-point, with the atoms relaxed from where r²SCAN left them after a search in PBEsol, and also from where the other hybrid did, and corrected for its size, with r²SCAN's changes of energy in a larger supercell of 160 atoms", "program": "Our DFT code, after the semilocal runs in VASP 6.6.1, with our own scripts for the search, the relaxations and the size correction", "known_error": "As it's run here, 20 levels of single donors were 0.15 eV from measured ones on average, or 50% of their mean depth, and mostly too deep. The tests of the method as it's run here weren't blind: the calculation, and our rules for which values count, were refined after results on those cases had been seen, though nothing was fitted to them. With an earlier build of VASP, no larger supercell and the atoms held, a blind test missed our pass mark on 17 donors, whose depths were 0.19 eV from measured ones on average (79% of the mean depth)."}, "values": {"host_band_gap_eV": 6.73, "stable_charges": [1, -1], "transition_levels": [{"charges": "+1/-1", "above_valence_band_eV": 4.9, "below_conduction_band_eV": 1.83}]}}}, "agreement": "The functionals r²SCAN, HSE06 and DD-RSH-CAM agree that this defect can turn positive (a donor level) or negative (an acceptor level), and that it is stable at a charge of +1 and −1. A level counts here however deep it is, and needn't dope the crystal. The one level that can be compared is (+1/−1): r²SCAN, HSE06 and DD-RSH-CAM put it 66%, 69% and 73% of the way up their gaps, and differ by 7% of the gap. These results aren't independent: the hybrids start from r²SCAN's structures and spins, or from each other's, and try no other charge, and r²SCAN takes HSE06's band edges.", "formation_energy_from_the_elements_in_mid_gap": {"about": "The guest comes from its element at 0 K, and any atom that it replaces returns to its own, so no compound limits their chemical potentials. The Fermi level is in the middle of HSE06's gap, and each method has its own lowest charge there. The elements have r²SCAN's structures and magnetic orders in each method, but for weak moments and moves worth under 0.05 eV, and any change that r²SCAN found in a larger supercell is added in each. Unless it's noted otherwise, the r²SCAN and rev-vdW-DF2 values are VASP's, shifted by our DFT code's difference from it on single points in r²SCAN. The HSE06 value comes from the same code and supercells as its levels, with no dispersion forces. The rev-vdW-DF2 value comes from single points in VASP on r²SCAN's structures and spins, at each charge within 0.5 eV of the lowest in r²SCAN. HSE06's and rev-vdW-DF2's formation energies haven't been checked against measurements. The shift of VASP's values is 0.21 eV downwards. The 4f electrons of Dy are held in the core, in the metal too, which may move all these values alike by some tenths of an eV.", "r²SCAN": {"program": "VASP, shifted towards our DFT code", "charge": 1, "energy_eV": 6.21}, "HSE06": {"no_value": "It isn't settled in this method."}, "rev-vdW-DF2": {"program": "VASP, shifted towards our DFT code", "charge": 1, "energy_eV": 5.85}, "agreement": {"on_the_sign": "they agree", "spread_eV": 0.36, "spread_as_percent_of_the_mean_size": 6}}, "explaining_quantities": {"about": "These are for the first supercell, and the charges that came out stable, except those whose energy is only an estimate. Each functional relaxes from the last one's structure, and stops once it's predicted to gain under 8 meV more (16 in r²SCAN, after its first step), so distances may be a few hundredths of an Å off its own minimum, or still the last one's. One k-point can split bonds that should be equal, by as much as 6% for a soft centre in a narrow gap, and so a splitting of that size doesn't show a real distortion. A guest's move off its site may be false too. Orbitals are Kohn–Sham ones at the supercell's one k-point, which misses the band edges, and count from that functional's own valence-band top with no correction for the cell's charge, so they aren't transition levels. The nearest atoms needn't all be bonded.", "host_band_edges_on_r²SCAN's_structure_with_the_mean_potentials_aligned": {"r²SCAN": {"valence_band_top_eV": 0.0, "conduction_band_bottom_eV": 4.52}, "HSE06": {"valence_band_top_eV": -0.75, "conduction_band_bottom_eV": 4.7}}, "host_static_permittivity_in_r²SCAN_principal_values": [12.7, 12.7, 12.7], "r²SCAN": {"moments_and_shares": "within VASP's atomic spheres", "nearest_atoms_of_the_replaced_atom_Å": {"O": [2.28, 2.28, 2.28, 2.28, 2.28, 2.28]}, "by_charge": {"+1": {"nearest_atoms_Å": {"O": [1.99, 1.99, 1.99, 1.99, 1.99, 2.0]}, "guest_off_its_site_Å": 0.0, "largest_move_of_a_host_atom_Å": 0.32, "the_cell's_moment_μB": 0, "highest_filled_orbital": {"eV": -0.06, "percent_on_the_guest": 0}, "lowest_empty_orbital": {"eV": 4.05, "percent_on_the_guest": 21}}, "-1": {"no_atom_moved_in_this_functional": true, "nearest_atoms_Å": {"O": [2.06, 2.07, 2.25, 2.57, 2.75, 2.79]}, "guest_off_its_site_Å": 0.27, "largest_move_of_a_host_atom_Å": 0.31, "the_cell's_moment_μB": 0, "highest_filled_orbital": {"eV": 1.52, "percent_on_the_guest": 32}, "lowest_empty_orbital": {"eV": 4.97, "percent_on_the_guest": 9}}}}, "HSE06": {"moments_and_shares": "Hirshfeld's and Voronoi's, in our DFT code", "nearest_atoms_of_the_replaced_atom_Å": {"O": [2.28, 2.28, 2.28, 2.28, 2.28, 2.28]}, "by_charge": {"+1": {"nearest_atoms_Å": {"O": [1.97, 1.97, 1.98, 1.98, 1.98, 1.98]}, "guest_off_its_site_Å": 0.0, "largest_move_of_a_host_atom_Å": 0.34, "the_cell's_moment_μB": 0, "highest_filled_orbital": {"eV": -0.07, "percent_on_the_guest": 0}, "lowest_empty_orbital": {"eV": 5.13, "percent_on_the_guest": 10}}, "-1": {"nearest_atoms_Å": {"O": [2.03, 2.05, 2.22, 2.56, 2.73, 2.77]}, "guest_off_its_site_Å": 0.25, "largest_move_of_a_host_atom_Å": 0.29, "the_cell's_moment_μB": 0, "highest_filled_orbital": {"eV": 1.96, "percent_on_the_guest": 33}, "lowest_empty_orbital": {"eV": 5.95, "percent_on_the_guest": 5}}}}, "DD-RSH-CAM": {"moments_and_shares": "Hirshfeld's and Voronoi's, in our DFT code", "nearest_atoms_of_the_replaced_atom_Å": {"O": [2.28, 2.28, 2.28, 2.28, 2.28, 2.28]}, "by_charge": {"+1": {"nearest_atoms_Å": {"O": [1.95, 1.95, 1.95, 1.95, 1.95, 1.95]}, "guest_off_its_site_Å": 0.0, "largest_move_of_a_host_atom_Å": 0.36, "the_cell's_moment_μB": 0, "highest_filled_orbital": {"eV": -0.05, "percent_on_the_guest": 0}, "lowest_empty_orbital": {"eV": 6.61, "percent_on_the_guest": 6}}, "-1": {"nearest_atoms_Å": {"O": [1.93, 1.97, 2.05, 2.8, 2.9, 2.99]}, "guest_off_its_site_Å": 0.37, "largest_move_of_a_host_atom_Å": 0.45, "the_cell's_moment_μB": 0, "highest_filled_orbital": {"eV": 2.5, "percent_on_the_guest": 42}, "lowest_empty_orbital": {"eV": 7.28, "percent_on_the_guest": 3}}}}}, "structure": {"host": {"relaxed_in": "r²SCAN", "relaxed_by": "VASP 6.6.1", "cell": {"a": 10.599}, "sites": [["Dy", "8a", 0, 0, 0], ["Dy", "24d", 0.2823, 0, 0.25], ["O", "48e", 0.0986, 0.1412, 0.6295]], "starting_structure": "a calculated one from the Materials Project"}, "defect_in_r²SCAN": {"supercell_vectors_Å": [[0.0, 0.0, -10.599], [0.0, 10.599, 0.0], [10.599, 0.0, 0.0]], "the_16_nearest_atoms_from_the_guest_by_charge_Å": {"+1": [["O", 1.26, -0.81, 1.31], ["O", -0.81, 1.31, 1.26], ["O", 1.31, 1.26, -0.81], ["O", -1.32, -1.26, 0.81], ["O", -1.26, 0.81, -1.32], ["O", 0.81, -1.32, -1.26], ["Dy", -0.03, 2.61, -2.25], ["Dy", 2.24, 0.03, -2.61], ["Dy", 2.61, -2.25, -0.03], ["Dy", 0.03, -2.61, 2.24], ["Dy", -2.25, -0.03, 2.61], ["Dy", -2.61, 2.24, 0.03], ["Dy", 0.04, 2.63, 2.97], ["Dy", 2.97, 0.04, 2.63], ["Dy", 2.63, 2.97, 0.04], ["Dy", -2.64, -2.97, -0.04]], "-1": [["O", 0.85, -1.35, -1.3], ["O", 1.14, -0.88, 1.48], ["O", 1.33, 1.5, -1.02], ["O", -1.83, -1.32, 1.24], ["O", -1.73, 1.38, -1.64], ["O", -1.44, 1.82, 1.55], ["Dy", 2.45, -2.19, 0.06], ["Dy", 2.11, 0.14, -2.6], ["Dy", -0.25, -2.48, 2.35], ["Dy", -0.22, 2.78, -2.25], ["Dy", -2.52, 0.18, 2.67], ["Dy", -2.84, 2.44, 0.03], ["Dy", -0.23, -2.5, -2.93], ["Dy", 2.76, 0.15, 2.7], ["Dy", 2.42, 3.13, 0.06], ["O", 3.57, 1.51, 1.11]]}}}, "notes": {"on all the methods": ["Charges from +1 to −1 were calculated, in a supercell of 80 atoms whose images lie 10.6 Å apart. There, at one mean-value k-point, away from Γ, VASP relaxed 45 defect structures with PBEsol, and then, with r²SCAN, the best at each charge that the defect held. A relaxation stops, often at its first step in the second functional, once it is predicted to gain under 4 meV more in the first or 8 meV in the second (16 after its first step), and that gain is counted. One that runs out of steps may have up to 50 meV left. The size correction (after Kumagai and Oba) uses a static permittivity of 12.7. Of the structures in PBEsol, 16 began from random distortions on the reported site, at charges of +1 and −1. Where PBEsol left other forms near the best there, the lowest few were relaxed in r²SCAN too. Last, five in PBEsol began from the best structure of a nearby charge. That stage found no clearly lower state that is counted. Since the first supercell's size can decide between close structures, one more of them, at a charge of −1, was relaxed in r²SCAN in a larger one too. No clearly lower state came of that. Each of two sites of Dy had its own search through the charges. The numbers here are for the site Dy1, on which the defect costs least in r²SCAN, to within 0.05 eV, at a charge of −1.", "The levels on the other site are only for information, and are from r²SCAN's energies in the first supercell, counted from HSE06's valence-band top. On Dy2 it costs 0.02 eV less in mid-gap, and has (+1/−1) at 3.66 eV.", "Only the nearest neighbours are listed, so longer bonds may be left out.", "An element's sites are numbered in the order in which the structure lists them.", "Every value leaves out spin–orbit coupling, which in r²SCAN narrows the host's gap by 0.02 eV (0%).", "The host was relaxed with its symmetry kept. On a coarser k-mesh that both codes took, VASP's gap with the supercell's PAW files differs from our DFT code's in HSE06 by +0.041 eV (+0.7%), and in DD-RSH-CAM by +0.044 eV (+0.7%). The conduction-band bottom is set by our DFT code's gap, so depths below it from VASP's cells would change by as much against VASP's own.", "DD-RSH-CAM's share of exact exchange comes from the electronic permittivity in r²SCAN, and wasn't made self-consistent. Fitted to the screening in the random-phase approximation on r²SCAN's bands, its inverse range is 1.41 Å⁻¹.", "The search can still miss a lower structure. In 91 settled defects of a random sample, twelve further random starting structures at each charge that they held lowered the least energy at some Fermi level by over 0.1 eV in 11, in r²SCAN's first supercell. The median of those falls was 0.4 eV (17% of the gap), and the largest 1.9 eV. Counting unstable charges too, 27 of 424 states fell by over 0.1 eV. This record's values include no such further random structures.", "Our DFT code ran the hybrids, and any G₀W₀, on VASP's lattice, where its own r²SCAN has this crystal under a pressure of 3.3 GPa. ", "To scale any error here, 0.1 eV is 1.8% of this crystal's gap in HSE06. The tests and other runs of ours that the methods' notes cite mostly used earlier builds of the programs."], "on r²SCAN": ["Aligned by the mean electrostatic potential, HSE06's valence-band top lies 0.75 eV below r²SCAN's, and its conduction-band bottom 0.18 eV above r²SCAN's, whose gap is 4.52 eV with the supercell's settings. The 4f electrons of Dy are held in the core, so any band edge, level or trapping that they would bring is left out. Unless it is said below, a deep level stays put while those edges move, so its depth changes by that edge's shift.", "With r²SCAN, VASP also relaxed the states that are stable or nearly so in a larger supercell, of 160 atoms whose images lie 15.0 Å apart, and corrected them likewise. That changed their energies by −0.02 eV at +1, 0.00 eV at 0 and 0.00 eV at −1. The results include those changes, while the structures are the first cell's. Any other charge takes the change of the nearest one that was repeated. Counting from the valence-band top, the first cell alone gave (+1/−1) at 3.58 eV.", "The level (+1/−1) takes more than one electron at once (negative U), and there the charge 0 lies 0.58 eV higher.", "At a charge of +1, it has 6 O at 1.99 Å, where Dy had 6 O at 2.28 Å. At a charge of −1, it has 3 O at 2.06 to 2.25 Å, where Dy had 6 O at 2.28 Å (of which 3 O are now 2.57 to 2.79 Å away), and lies 0.3 Å off the site.", "O₂ is taken as no richer than at 1000 K and 1 bar, and all else is at 0 K. With the Fermi level less than 1.35 eV above the valence-band top its energy is below zero, so it would form until it had pushed the Fermi level back.", "HSE06 often makes so wide a gap too narrow, by a few tenths of an eV or, in the widest, by over 2 eV, so levels may lie further from one edge or both than is given, and one just inside the true gap may be missed. The edges' error also passes into the formation energies of charged states, and of those with a shallow or localised carrier.", "The chemical potentials rest on energies at 0 K in r²SCAN, by our DFT code, of the elements, the host and any competing phases, each relaxed within its symmetry and searched for lower magnetic states in small cells. Those phases were picked from lists of known and predicted crystals by earlier calculations and learned potentials' estimates, so one may have been missed. Unmeasured cells that seem to be only the host with a little of the guest weren't counted.", "The potentials depend on a compound of which our lists have no measured structure. If it isn't really so stable, the defect would usually cost less.", "In our DFT code's runs too the 4f electrons of Dy were held in the core, which can put a potential that is counted from the metal some tenths of an eV off."], "on HSE06": ["Our DFT code then relaxed the perfect cell and four of the defect's structures in HSE06, on the same lattice. The perfect cell's atoms hardly moved. The valence-band top and the gap of 5.46 eV are HSE06's by our DFT code for the crystal's own cell, whose atoms were relaxed likewise, but on a k-mesh and with its symmetry kept. That widened the gap by 0.01 eV. The 4f electrons of Dy are held in the core, so any band edge, level or trapping that they would bring is left out.", "At each structure's end our DFT code searched for a lower electronic state, with the net spin free. The atoms were held in that search, so it can miss a state that is lower only once they have moved. For the states that count it found none more than 0.03 eV lower.", "At a charge of −1 the defect was also relaxed from the structure and spin that it has in DD-RSH-CAM, which gave no clearly lower state that it holds tightly.", "With r²SCAN, VASP also relaxed the states that are stable or nearly so in a larger supercell, of 160 atoms whose images lie 15.0 Å apart, and corrected them likewise. That changed their energies by −0.02 eV at +1, 0.00 eV at 0 and 0.00 eV at −1. HSE06 wasn't run in that cell, and its energies at those charges are given the same changes. Any other charge takes the change of the nearest one that was repeated.", "As the Fermi level rises through the gap, the defect's charge goes from +1 to −1. (+1/−1) lies 3.78 eV above the valence-band top and 1.68 eV below the conduction-band bottom. It takes more than one electron at once (negative U), and there the charge 0 lies 0.65 eV higher.", "Counting from the valence-band top, the study from r²SCAN's energies, in HSE06's gap of 5.45 eV on r²SCAN's structure, has (+1/−1) at 3.59 eV.", "At a charge of +1, it has 6 O at 1.98 Å, where Dy had 6 O at 2.28 Å. At a charge of −1, it has 3 O at 2.03 to 2.22 Å, where Dy had 6 O at 2.28 Å (of which 3 O are now 2.56 to 2.77 Å away), and lies 0.3 Å off the site.", "The defect's own relaxation in HSE06 gained 0.04 eV at +1, 0.04 eV at 0 and 0.03 eV at −1.", "HSE06 often makes so wide a gap too narrow, by a few tenths of an eV or, in the widest, by over 2 eV, so levels may lie further from one edge or both than is given, and one just inside the true gap may be missed."], "on DD-RSH-CAM": ["Our DFT code then relaxed the perfect cell and four of the defect's structures in DD-RSH-CAM, on the same lattice. The perfect cell's atoms hardly moved. The valence-band top and the gap of 6.73 eV are DD-RSH-CAM's by our DFT code for the crystal's own cell, whose atoms were relaxed likewise, but on a k-mesh and with its symmetry kept. That narrowed the gap by 0.01 eV. The 4f electrons of Dy are held in the core, so any band edge, level or trapping that they would bring is left out. DD-RSH-CAM's share of exact exchange falls from 100% at short range to 25% at long range, which is the inverse of the crystal's electronic permittivity, and is half way between at 0.3 Å.", "At each structure's end our DFT code searched for a lower electronic state, with the net spin free. The atoms were held in that search, so it can miss a state that is lower only once they have moved. For the states that count it found none more than 0.03 eV lower.", "At a charge of −1 the defect was also relaxed from the structure and spin that it has in HSE06, which gave no clearly lower state that it holds tightly.", "With r²SCAN, VASP also relaxed the states that are stable or nearly so in a larger supercell, of 160 atoms whose images lie 15.0 Å apart, and corrected them likewise. That changed their energies by −0.02 eV at +1, 0.00 eV at 0 and 0.00 eV at −1. DD-RSH-CAM wasn't run in that cell, and its energies at those charges are given the same changes. Any other charge takes the change of the nearest one that was repeated.", "As the Fermi level rises through the gap, the defect's charge goes from +1 to −1. (+1/−1) lies 4.90 eV above the valence-band top and 1.83 eV below the conduction-band bottom. It takes more than one electron at once (negative U), and there the charge 0 lies 0.61 eV higher.", "Counting from the valence-band top, the study from r²SCAN's energies, in HSE06's gap of 5.5 eV, has (+1/−1) at 3.59 eV. That puts (+1/−1) 1.87 eV below HSE06's conduction-band bottom.", "At a charge of +1, it has 6 O at 1.95 Å, where Dy had 6 O at 2.28 Å. At a charge of −1, it has 3 O at 1.93 to 2.05 Å, where Dy had 6 O at 2.28 Å (of which 3 O are now 2.80 to 2.99 Å away), and lies 0.4 Å off the site.", "The defect's own relaxation in DD-RSH-CAM gained 0.09 eV at +1, 0.27 eV at 0 and 0.13 eV at −1.", "In our tests on oxides of Zn, Cd or main-group metals, DD-RSH-CAM's gap was usually wider than the measured one, in nine of them by 0.7 eV on average. So this gap may be too wide, and levels may lie nearer one edge or both than is given."]}, "run_times": ["HSE06 single point, with a search for lower states, in our DFT code (80 atoms): 390 s on 8 vCPUs (AMD EPYC).", "HSE06 relaxation, with a search for lower states, in our DFT code, 5 runs (80 atoms): 262 to 1,339 s each on 8 vCPUs (AMD EPYC, Intel Xeon).", "HSE06 band edges of the host in our DFT code (40 atoms): 62 s on 16 vCPUs (AMD EPYC).", "HSE06 relaxation of the host's own cell in our DFT code (40 atoms): 125 s on 8 vCPUs (AMD EPYC).", "HSE06 band edges of the host in our DFT code (40 atoms): 200 s on 8 vCPUs (Intel Xeon).", "DD-RSH-CAM single point, with a search for lower states, in our DFT code (80 atoms): 574 s on 8 vCPUs (AMD EPYC).", "DD-RSH-CAM relaxation, with a search for lower states, in our DFT code, 5 runs (80 atoms): 232 to 3,786 s each on 8 vCPUs (AMD EPYC).", "DD-RSH-CAM band edges of the host in our DFT code (40 atoms): 78 s on 16 vCPUs (AMD EPYC).", "DD-RSH-CAM relaxation of the host's own cell in our DFT code (40 atoms): 244 s on 8 vCPUs (AMD EPYC).", "DD-RSH-CAM band edges of the host in our DFT code (40 atoms): 572 s on 8 vCPUs (Intel Xeon).", "HSE06 single point of a reference in our DFT code, 2 runs (2 atoms): 20 to 31 s each on 8 vCPUs (AMD EPYC).", "r²SCAN single point, with a search for lower states, in our DFT code, 3 runs (80 atoms): 59 to 229 s each on 8 vCPUs (AMD EPYC, Intel Xeon).", "r²SCAN single point of a reference in our DFT code, 2 runs (2 atoms): 4 s each on 8 vCPUs (AMD EPYC).", "G₀W₀ of the host in our DFT code (40 atoms): 27 s on 16 vCPUs (Intel Xeon).", "G₀W₀ of a doped supercell in our DFT code, 2 runs (80 atoms): 77 to 78 s each on 16 vCPUs (Intel Xeon)."]}